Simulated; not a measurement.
{"formula": "Sc2NiGa8", "space_group": "P4/mmm", "property": "plasma frequency and Fermi velocity", "method": {"name": "r²SCAN", "program": "The DFT code and BoltzTraP2 26.3.1", "known_error": "In our tests on 28 metals, its plasma frequencies missed the measured ones by 13% in the median and were mostly too high, most of all in the magnets Fe and FeSn, at 1.7 and 2.6 times the measured."}, "notes": ["BoltzTraP2 interpolated the bands from 4761 irreducible k-points. The sums over the Fermi surface are at 300 K, without spin–orbit coupling. The plasma frequency is Drude's, unscreened. All electrons are taken to have one mean free path λ, which isn't calculated. Correlations that make electrons heavier are left out."], "structure": {"cell": {"a": 4.108, "c": 10.596}, "sites": [["Sc", "2g", 0, 0, 0.3109], ["Ni", "1a", 0, 0, 0], ["Ga", "2e", 0, 0.5, 0.5], ["Ga", "2h", 0.5, 0.5, 0.3048], ["Ga", "4i", 0, 0.5, 0.1237]], "relaxed_in": "r²SCAN", "starting_structure": "a calculated one from the Materials Project"}, "values": {"plasma_frequency_eV": 5.44, "rms_fermi_velocity_1e5_m_per_s": 7.51, "resistivity_times_mean_free_path_1e-16_ohm_m2": 13.2, "lowest_plasma_frequency_eV": 3.7, "highest_plasma_frequency_eV": 6.12, "resistivity_times_mean_free_path_along_best_axis_1e-16_ohm_m2": 10.7, "resistivity_times_mean_free_path_along_worst_axis_1e-16_ohm_m2": 24.7}, "ground_state": {"method": "r²SCAN", "program": "dft", "energy_above_hull_meV_per_atom": 0, "magnetic_order": "none"}, "notes_on_the_results": {"notes": ["The plasma frequency is 6.12 eV in the ab plane and 3.70 along c, with a root mean square of 5.44. On their own k-mesh, these sums have 0.33 states per eV and atom at the Fermi level.", "The resistivity times λ is 10.7 × 10⁻¹⁶ Ω m² in the ab plane and 24.7 along c, with a harmonic mean of 13.2."]}, "run_times": {"this_property": ["r²SCAN single point with band energies (11 atoms, 256 k-points, bands at 50 k-points): 16 s on 4 vCPUs (AMD EPYC).", "r²SCAN single point with band energies, 12 runs (11 atoms, 256 k-points): from 10 s (bands at 126 k-points) to 39 s (bands at 1,800 k-points) on 16 vCPUs, summing to 4.2 min.", "BoltzTraP2, band interpolation and Boltzmann transport, 5 runs (11 atoms, 6 bands): from 5 s (126 irreducible k-points) to 28 s (1,800 irreducible k-points) on 4 vCPUs (AMD EPYC), summing to 53 s.", "BoltzTraP2, band interpolation and Boltzmann transport (11 atoms, 6 bands, 4,761 irreducible k-points): 2.1 min on 32 vCPUs (AMD EPYC).", "Together these used 2.3 vCPU-hours."]}}